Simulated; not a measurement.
{"formula": "ZrGeTe4", "space_group": "Cmc2_1", "property": "the gap's shift by zero-point motion and by warming, and its slope", "method": {"name": "the gap with temperature, starting from the crystal as relaxed in r²SCAN+rVV10", "program": "VASP 6.6.1; our DFT code; the learned potential PET-OMAD", "settings": {"functional": "r2SCAN"}, "run_in": "r²SCAN", "in_general": "Second-order perturbation theory (Allen, Heine and Cardona, non-adiabatic) shifts the ground state's band edges by PBEsol's or r²SCAN's harmonic phonons, corrected for long polar waves. Thermal expansion comes from a learned potential, which relaxes the crystal itself, and its effect from the ground state's method. Anharmonicity, spin–orbit coupling and excitons are omitted. PBE's zero-point shifts mostly lie within 25% of measured ones (Miglio and others, 2020), and slopes are usually too gentle. A run that names no functional takes r²SCAN where the tool allows that for the crystal, and otherwise PBEsol. In our tests on 15 crystals, r²SCAN's zero-point shifts were 40% over measured ones at the median. PBEsol's shifts are ABINIT's or Quantum ESPRESSO 7.5's, with our own pseudopotentials. r²SCAN's are VASP's, from displaced supercells. Our scripts join the sums and work out α, the expansion, supercells' force constants and, outside ABINIT, the longest waves."}, "values": {"zero-point_shift_of_the_gap_with_r²SCAN's_phonons_in_meV": null, "shift_of_the_gap_at_300_K_from_the_static_crystal's_with_r²SCAN's_phonons_in_meV": null, "change_of_the_gap_with_temperature_near_300_K_with_r²SCAN's_phonons_in_meV/K": null, "change_of_the_gap_with_temperature_near_300_K_at_a_fixed_lattice_with_r²SCAN's_phonons_in_meV/K": -0.193, "zero-point_shift_of_the_gap_at_a_fixed_lattice_with_r²SCAN's_phonons_in_meV": -24, "shift_of_the_gap_at_300_K_at_a_fixed_lattice_with_r²SCAN's_phonons_in_meV": -68, "band_gap_at_300_K_with_r²SCAN's_phonons_in_eV": null, "Fröhlich_coupling_α_of_the_more_strongly_coupled_carrier_with_r²SCAN's_phonons": 0.3}, "structure": {"cell": {"a": 4.007, "b": 16.194, "c": 11.078}, "sites": [["Zr", "4a", 0, 0.1529, 0], ["Ge", "4a", 0, 0.2716, 0.1911], ["Te", "4a", 0, 0.1208, 0.7264], ["Te", "4a", 0, 0.2217, 0.4233], ["Te", "4a", 0, 0.3994, 0.6859], ["Te", "4a", 0, 0.4815, 0.4698]], "relaxed_in": "r²SCAN+rVV10", "starting_structure": "a measured one from the Crystallography Open Database"}, "notes_on_the_results": {"notes": ["The gap with temperature, by the non-adiabatic theory of Allen, Heine and Cardona in VASP, with r²SCAN's electrons and harmonic phonons in the ground state's own cell. Between the ground state's band edges this calculation has a gap of 0.47 eV.", "At a fixed lattice, zero-point motion moves the valence edge (at the zone-boundary point k = (0, 1, 0)) by +11 meV and the conduction edge (at the zone-boundary point k = (0, 0, 0.5)) by −13, and so the gap by −24. At 300 K these are +33, −35 and −68 meV.", "For comparison, the long-range field of polar phonons alone would bind a hole by 4 meV (α = 0.27, with ⟨√m⟩² = 0.44 electron masses), and an electron by 4 meV (α = 0.23, with ⟨√m⟩² = 0.36 electron masses). That is Fröhlich's αħω, with ε∞ = 13.5, ε₀ = 16.6 and a mean polar phonon of 17 meV. The Born charges and ε∞ are by perturbation theory in our DFT code, with r²SCAN.", "The phonons' mean energy is 15 meV. The atoms' root mean square displacements along one axis at 0 and 300 K are, in pm: Ge 4.3 and 10.3; Zr 3.7 and 9.2; Te 4.0 and 10.7.", "The thermal expansion is by the quasi-harmonic approximation to first order, in the learned potential PET-OMAD, on a structure that the potential relaxed and DFT didn't. Put on the ground state's own cell, it changes the volume by +0.35% at 0 K and +1.70% at 300 K, by which temperature it has changed a by +0.52%, b by +0.62% and c by +0.55%. In r²SCAN+rVV10 that moves the gap by +8 and +36 meV, with a slope of +0.108 meV/K near 300 K. That expansion may be far off, as the learned potential that gives it has no dispersion, which layers, chains and molecules need.", "At a fixed lattice, the gap changes by −0.193 meV/K near 300 K. With the expansion's +8 and +36 meV, its shifts at 0 and 300 K would be −16 and −32 meV, with a slope of −0.085 meV/K, but those totals count as no value.", "The phonons were calculated in one supercell, of 72 atoms and with one wave vector for its electrons, and interpolated to a mesh of 18×18×8, with a correction for longer polar waves. Halving that mesh moves the shifts at 0 and 300 K by 4 and 0 meV, and the slope by 0.02 meV/K. The valence edge's shift was taken 0.04 Å⁻¹ from it, at the nearest point that the sums' meshes hold, which makes it less sure. Spin–orbit coupling is left out, which with Te can change an edge and its shift."]}, "run_times": {"this_calculation": ["Our DFT code, r²SCAN single point (12 atoms, 120 k-points): 16 s on 4 vCPUs (AMD EPYC).", "Our DFT code, r²SCAN DFPT permittivity and Born charges with their ground state (12 atoms, 120 k-points, further k-points of its own for the field's response): 2.6 min on 16 vCPUs (AMD EPYC).", "The learned potential PET-OMAD, relaxation, and quasi-harmonic phonons in supercells (12-atom unit cell): 1.7 min on 4 vCPUs (AMD EPYC).", "Our DFT code, r²SCAN+rVV10 single point, 4 runs (12 atoms, 120 k-points): 23 to 24 s each on 4 vCPUs (AMD EPYC), summing to 95 s.", "Our DFT code, r²SCAN+rVV10 single point with band energies, 4 runs (12 atoms, 81 k-points, bands at 55 k-points): 11 to 19 s each on 16 vCPUs, summing to 55 s.", "Our DFT code, r²SCAN+rVV10 single point with band energies, 2 runs (12 atoms, 81 k-points, bands at 4 k-points): 22 to 25 s each on 4 vCPUs (AMD EPYC)."]}}